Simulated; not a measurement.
{"formula": "SrY2Se3", "space_group": "P-3m1", "property": "Bader charges", "method": {"name": "r²SCAN+rVV10, with Bader's analysis of the density", "program": "our DFT code", "known_error": "In our tests on over 100 crystals, our DFT code's and VASP's mean charges of an element differed by 0.01 e in the median, and by about 0.3 e at most, in perchlorates, where our DFT code's match a calculation with all the electrons."}, "notes": ["Sites are numbered by element in the order of the structure's list, and are given only where an element's atoms differ by 0.05 e or more.", "A Bader charge is not an oxidation state: in a salt it's usually smaller, and in an alloy it also counts how the atoms share the space.", "Our own script averages the atoms' charges, and gives any maximum of the density on a bond between two like atoms of a non-metal or metalloid to those atoms.", "Electrons between the atoms, as in an electride, count as an atom's unless the density has a maximum there."], "structure": {"cell": {"a": 4.157, "c": 10.225}, "sites": [["Sr", "1a", 0, 0, 0], ["Y", "2d", "1/3", "2/3", 0.3497], ["Se", "1b", 0, 0, 0.5], ["Se", "2d", "1/3", "2/3", 0.8159]], "relaxed_in": "r²SCAN+rVV10", "starting_structure": "a calculated one from the Open Quantum Materials Database"}, "values": {"mean_charges_e": {"Sr": 1.43, "Y": 1.7, "Se": -1.61}, "charges_of_unlike_sites_e": {"Se1": -1.74, "Se2": -1.55}, "mean_basin_volumes_Å3": {"Sr": 18.8, "Y": 16.3, "Se": 33.9}}, "ground_state": {"method": "r²SCAN+rVV10", "program": "our DFT code", "energy_above_hull_meV_per_atom": 8, "magnetic_order": "none"}, "run_times": {"this_property": ["Our DFT code, r²SCAN+rVV10 single point with Bader charges (6 atoms, 576 k-points): 20 s on 4 vCPUs (AMD EPYC)."]}}